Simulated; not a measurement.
{"formula": "Bi2AlS4I", "space_group": "C2/m", "property": "spin–orbit splittings at the band edges", "method": {"name": "r²SCAN with spin–orbit coupling", "program": "dft", "known_error": "In our tests on 11 semiconductors with no atom heavier than tellurium, r²SCAN's split-off energies were typically 5% under the measured ones (in Carrier and Wei, arXiv:cond-mat/0403409), while its gaps are usually too narrow, and its spin splittings have had only one test against measurement (Sakano et al., arXiv:1205.3005)."}, "notes": ["The bands, and so the gap, were made self-consistent with spin–orbit coupling, with no atom moved.", "The crystal has an inversion, which with time reversal keeps every level twofold, so no band's spins are split.", "Coordinates of k are in the reciprocal axes of the conventional cell.", "The remaining notes are on the crystal's structure and ground state.", "Without spin–orbit coupling, the gap in r²SCAN+rVV10 of a compound of Pb, Bi or Po can be far wider than the real one, as it is in PbTe and Bi₂Te₃.", "With spin–orbit coupling a gap in r²SCAN+rVV10 is usually too narrow, so it needn't be nearer the real one than the gap without."], "values": {"r²SCAN_gap_without_the_coupling_eV": 1.88, "r²SCAN_gap_with_the_coupling_eV": 1.22, "valence_top_at": "zone-boundary point k = (1, 0, 0)", "conduction_bottom_at": "zone-boundary point k = (1, 0, 0)", "valence_spin_splitting_meV": 0, "valence_spin_splitting_coefficient_α_eV_Å": 0, "conduction_spin_splitting_meV": 0, "conduction_spin_splitting_coefficient_α_eV_Å": 0}, "structure": {"cell": {"a": 12.049, "b": 3.821, "c": 9.902, "beta": 116.26}, "sites": [["Bi", "4i", 0.2098, 0, 0.7747], ["Al", "2a", 0, 0, 0], ["S", "4i", 0.1489, 0, 0.2555], ["S", "4i", 0.3904, 0, 0.056], ["I", "2d", 0, 0.5, 0.5]], "relaxed_in": "r²SCAN+rVV10", "starting_structure": "a calculated one, made by putting other elements into a structure from the Materials Project or the Crystallography Open Database and relaxing it with the learned potential PET-OMat"}, "ground_state": {"method": "r²SCAN+rVV10", "program": "dft", "energy_above_hull_meV_per_atom": 38, "magnetic_order": "none"}, "notes_on_the_results": {"notes": ["Without the coupling, neither edge is a threefold level that lies clear of the other bands, so no split-off energy is given."]}, "run_times": {"this_property": ["r²SCAN single point, 2 runs (8 atoms): 23 s (200 k-points) and 32 s (48 k-points) on 4 vCPUs (Intel Xeon).", "r²SCAN single point with band energies, 5 runs (8 atoms, 48 k-points): from 11 s (bands at 41 k-points) to 20 s (bands at 106 k-points) on 4 vCPUs (Intel Xeon), summing to 67 s.", "r²SCAN+SOC single point with band energies (8 atoms, 48 k-points, with a search for the band edges over many further k-points): 11 s on 16 vCPUs (Intel Xeon).", "Together these used 11 vCPU-minutes."]}}